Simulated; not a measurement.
{"series": "dissociative adsorption, as the cover of the other sites changes (reaction: SnH₄(g) → SnH₃* + H*; crystal: Si; face: (001)-2×1 with rebonded SB steps; at two neighbouring rebonded atoms at a step's foot (bare Si and bare Si))", "what_changes": "the cover of the other sites", "about": "These values are gathered from the members' own records, and the series may have further members that aren't given here. A pair of members is compared in the methods that have both. The methods disagree on it if two put it in opposite orders, each by more than any stated margin, and it's otherwise too close to tell if one is within that margin. Signs are counted likewise. A percentage is null where the mean size is within the margin. Agreement between methods doesn't show that they're right.", "quantities": [{"quantity": "the largest rise on the whole way from the reactants to the products, any desorption included, in eV", "methods_and_checks": ["Plane-wave PAW DFT on slabs in the DFT code, with no zero-point terms. A learned potential proposed the structures, r²SCAN+rVV10 converged them, and any other method is a single point on those. This sort of step missed our check against measurements. Against 3 measured activation energies of hydrides' and HCl's sticking on Si(001) and Ge(001), with zero-point terms added and the lowest of our mechanisms for each, r²SCAN+rVV10 was off by 0.33 eV on average (98% of their mean size), and too low in each. On the same structures the error was 0.26 eV (77%) in HSE06-D3(BJ), 0.21 eV (62%) in rev-vdW-DF2, 0.19 eV (57%) in RPBE. An apparent activation energy of sticking is only a rough measure of the saddle's energy from the gas. RPBE has no dispersion term, so can put a state that dispersion binds, as it does a large adsorbed molecule, far too high. The methods' agreement is therefore also counted without it."], "members": [{"member": "H", "note": "No saddle was found.", "r²SCAN+rVV10": 0.0}, {"member": "none", "note": "No saddle was found. Its own record lists a doubt.", "r²SCAN+rVV10": 0.0}]}, {"quantity": "the reaction energy, in eV", "methods_and_checks": ["Plane-wave PAW DFT on slabs in the DFT code, with no zero-point terms. A learned potential proposed the structures, r²SCAN+rVV10 converged them, and any other method is a single point on those. This sort of step missed our check against measurements. Against 3 measured activation energies of hydrides' and HCl's sticking on Si(001) and Ge(001), with zero-point terms added and the lowest of our mechanisms for each, r²SCAN+rVV10 was off by 0.33 eV on average (98% of their mean size), and too low in each. On the same structures the error was 0.26 eV (77%) in HSE06-D3(BJ), 0.21 eV (62%) in rev-vdW-DF2, 0.19 eV (57%) in RPBE. An apparent activation energy of sticking is only a rough measure of the saddle's energy from the gas. RPBE has no dispersion term, so can put a state that dispersion binds, as it does a large adsorbed molecule, far too high. The methods' agreement is therefore also counted without it."], "members": [{"member": "H", "r²SCAN+rVV10": -2.8, "HSE06-D3(BJ)": -2.95, "rev-vdW-DF2": -2.76, "RPBE": -2.35, "ωB97M-V": -3.14}, {"member": "none", "note": "Its own record lists a doubt.", "r²SCAN+rVV10": -2.75, "HSE06-D3(BJ)": -2.83, "rev-vdW-DF2": -2.44, "RPBE": -2.06}], "agreement": {"margin": 0.03, "all methods but RPBE": {"on_each_member's_sign": {"agree": 2, "disagree": 0}, "on_each_pair's_order": {"agree": 1, "disagree": 0}}, "all methods": {"on_each_member's_sign": {"agree": 2, "disagree": 0}, "on_each_pair's_order": {"agree": 1, "disagree": 0}}, "HSE06-D3(BJ) against r²SCAN+rVV10": {"on_each_member's_sign": {"agree": 2, "disagree": 0}, "on_each_pair's_order": {"agree": 1, "disagree": 0}, "mean_difference": -0.115, "mean_absolute_difference_as_percent_of_the_mean_size": 4.1, "mean_absolute_difference_in_changes_between_members_as_percent_of_their_mean_size": 140.0}, "rev-vdW-DF2 against r²SCAN+rVV10": {"on_each_member's_sign": {"agree": 2, "disagree": 0}, "on_each_pair's_order": {"agree": 1, "disagree": 0}, "mean_difference": 0.175, "mean_absolute_difference_as_percent_of_the_mean_size": 6.3, "mean_absolute_difference_in_changes_between_members_as_percent_of_their_mean_size": 540.0}, "RPBE against r²SCAN+rVV10": {"on_each_member's_sign": {"agree": 2, "disagree": 0}, "on_each_pair's_order": {"agree": 1, "disagree": 0}, "mean_difference": 0.57, "mean_absolute_difference_as_percent_of_the_mean_size": 20.5, "mean_absolute_difference_in_changes_between_members_as_percent_of_their_mean_size": 480.0}}}]}